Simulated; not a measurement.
{"formula": "CsAlCl4", "space_group": "Pnma", "property": "surface energy and band edges", "of": {"face": "(1 0 0)", "termination": "Cl, with Cs at 0.49 Å beneath it as cut"}, "method": {"name": "r²SCAN+rVV10 on a slab, with HSE06 for the band edges that are marked so", "program": "dft", "known_error": "In our tests on ten faces, ionisation energies were on average 0.4 eV off in HSE06 and 0.8 in r²SCAN, and up to 1.1 and 1.7 too low (MgO), and seven faces' affinities 0.3 and 0.4 eV off on average, and up to 0.9 and 1.2; the surface energy is untested."}, "notes": ["The band edges are the crystal's own, and leave out the face's states in the gap.", "The cut breaks 15.5 Cs–Cl (3.53 to 3.82 Å) bonds per nm², for the two new faces together.", "The slab is bare and stoichiometric. A learned potential (PET-OMat) chose its cut and starting positions, from which r²SCAN+rVV10 relaxed it, with its middle held. A reconstruction may have been missed.", "The remaining notes are on the crystal's structure and ground state.", "The gap of a halide in r²SCAN+rVV10 is typically 25 to 35% too narrow, by our tests."], "caution": "Some of these results are doubtful; see the notes after them.", "structure": {"cell": {"a": 11.567, "b": 6.985, "c": 9.224}, "sites": [["Cs", "4c", 0.1799, 0.25, 0.1698], ["Al", "4c", 0.0736, 0.25, 0.6935], ["Cl", "4c", 0.2226, 0.25, 0.5555], ["Cl", "4c", 0.4148, 0.25, 0.9251], ["Cl", "8d", 0.0832, 0.0032, 0.8316]], "relaxed_in": "r²SCAN+rVV10", "starting_structure": "a measured one from the Crystallography Open Database", "slab": {"atoms": 48, "thickness_A": 23.1, "surface_cell": {"a": 6.98, "b": 9.22, "gamma": 90.0}}}, "values": {"surface_energy_J_per_m2": 0.2, "ionisation_energy_eV": 7.37, "electron_affinity_eV": 1.13, "ionisation_energy_hse06_eV": 7.97, "electron_affinity_hse06_eV": 0.99, "gap_at_face_eV": 5.96, "filled_surface_states_above_valence_top_eV": 0.28, "tensile_surface_stress_averaged_over_directions_N_per_m": 0.1, "outer_atoms_move_out_from_slab_middle_A": {"Cl": 0.08}}, "ground_state": {"method": "r²SCAN+rVV10", "program": "dft", "energy_above_hull_meV_per_atom": 0, "magnetic_order": "none"}, "notes_on_the_results": {"notes": ["The gap is wider than any in our tests, so the band edges may be off by more than in those.", "Another cut of this face, which the learned potential puts about as low or lower, wasn't calculated to the end or failed a check."]}, "run_times": {"this_property": ["The learned potential PET-OMat, first guess at the structure, which DFT may not use (24 atoms): 14 s on 4 vCPUs (AMD EPYC).", "The learned potential PET-OMat, screening and relaxations of candidate slabs, 4 runs (at most 128 atoms): from 63 s (1 face) to 7.8 min (13 faces) on 16 vCPUs (Intel Xeon), summing to 12 min.", "r²SCAN+rVV10 relaxation in a fixed cell, 6 runs (6 k-points, cell with vacuum): from 15 s (24 atoms, 7 steps) to 48 s (48 atoms, 7 steps) on 16 vCPUs, summing to 3.4 min.", "r²SCAN+rVV10 single point, 6 runs (cell with vacuum): from 14 s (48 atoms, 4 k-points) to 32 s (72 atoms, 6 k-points) on 16 vCPUs, summing to 2.2 min.", "r²SCAN+rVV10 single point, 5 runs (24 atoms): from 17 s (3×3×3 k-mesh) to 45 s (9 k-points, cell with vacuum) on 4 vCPUs (Intel Xeon), summing to 2.4 min.", "r²SCAN+rVV10 single point with band energies, 2 runs (bands at 14 k-points, cell with vacuum): 55 s (72 atoms, 6 k-points) and 60 s (48 atoms, 9 k-points) on 16 vCPUs (Intel Xeon).", "r²SCAN+rVV10 single point with band energies, 2 runs (24 atoms, bands at 1 k-point): 17 s (12 k-points) and 19 s (8 k-points) on 4 vCPUs (Intel Xeon).", "HSE06 single point (24 atoms, 8 k-points): 14 s on 32 vCPUs (Intel Xeon).", "HSE06 single point, 2 runs (4 k-points, cell with vacuum): 23 s (24 atoms) and 77 s (48 atoms) on 16 vCPUs (Intel Xeon).", "Together these used 6.1 vCPU-hours.", "These runs were for 4 cuts of its faces together."]}}